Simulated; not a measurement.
{"formula": "Sr2SeF2", "space_group": "I4/mmm", "property": "spin–orbit splittings at the band edges", "method": {"name": "r²SCAN with spin–orbit coupling", "program": "dft", "known_error": "In our tests on 11 semiconductors with no atom heavier than tellurium, r²SCAN's split-off energies were typically 5% under the measured ones (in Carrier and Wei, arXiv:cond-mat/0403409), while its gaps are usually too narrow, and its spin splittings have had only one test against measurement (Sakano et al., arXiv:1205.3005)."}, "notes": ["The bands, and so the gap, were made self-consistent with spin–orbit coupling, with no atom moved.", "The crystal has an inversion, which with time reversal keeps every level twofold, so no band's spins are split.", "Coordinates of k are in the reciprocal axes of the conventional cell.", "The remaining notes are on the crystal's structure and ground state.", "The gap in r²SCAN is typically 20 to 30% too narrow, by our tests."], "structure": {"cell": {"a": 3.986, "c": 12.967}, "sites": [["Sr", "4e", 0, 0, 0.3611], ["Se", "2a", 0, 0, 0], ["F", "4d", 0, 0.5, 0.25]], "relaxed_in": "r²SCAN", "starting_structure": "a calculated one from the Alexandria database"}, "values": {"r²SCAN_gap_without_the_coupling_eV": 3.59, "r²SCAN_gap_with_the_coupling_eV": 3.58, "valence_top_at": "Γ", "conduction_bottom_at": "zone-boundary point k = (0, 0, 1)", "valence_spin_splitting_meV": 0, "valence_spin_splitting_coefficient_α_eV_Å": 0, "conduction_spin_splitting_meV": 0, "conduction_spin_splitting_coefficient_α_eV_Å": 0}, "ground_state": {"method": "r²SCAN", "program": "dft", "energy_above_hull_meV_per_atom": 49, "magnetic_order": "none"}, "notes_on_the_results": {"notes": ["Without the coupling, neither edge is a threefold level that lies clear of the other bands, so no split-off energy is given."]}, "run_times": {"this_property": ["r²SCAN+SOC single point with band energies (5 atoms, 100 k-points, with a search for the band edges over many further k-points): 5 s on 16 vCPUs (AMD EPYC)."]}}